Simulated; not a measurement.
{"formula": "CaRuO3", "space_group": "Cmcm", "property": "Mössbauer parameters", "of": {"nucleus": "99Ru"}, "method": {"name": "r²SCAN", "program": "dft", "known_error": "In our tests its isomer shifts missed 11 measured ones by 0.06 mm/s on average, of a range of 1.9."}, "notes": ["The parameters are for atoms at rest. Velocities are for the γ ray of 89.4 keV. The coupling is eQVzz, for the excited level's tabulated quadrupole moment Q of +231 mb (Stone, IAEA, INDC(NDS)-0833, 2021).", "The hyperfine field rests on the calculated magnetic order, leaves out its orbital and dipolar parts, which can be as large, and isn't given as a value. In our tests on two oxides, with parallel spins, it was 0.9 and 2.9 times the measured one.", "The isomer shift is against Ru metal, from the density at the nucleus by a straight line that is fitted to the measured shifts of 11 sites. Four of those are complex ions, which we calculated in salts of our own choice. We haven't compared this nucleus's calculated couplings with measured ones.", "The gradients are those of the magnetic state, whose order, uneven filling of the orbitals or slight distortion can give a site a gradient or an asymmetry that the structure's symmetry forbids.", "The gradient at Ru depends on how its open d shell is filled, which spin–orbit coupling, left out here, can change. In our tests on four salts of Fe with nearly degenerate d orbitals, the splittings were mostly 1.6 to 3 times too large.", "The remaining notes are on the crystal's structure and ground state.", "r²SCAN can choose the wrong magnetic order, or give one to a crystal that really has none."], "caution": "The crystal's structure or ground state is in some doubt; see the notes after the results.", "values": {"sites": {"Ru": {"isomer_shift_mm_per_s": -0.22, "quadrupole_coupling_mm_per_s": 1.0, "Vzz_1e21_V_per_m2": 12.9, "asymmetry": 0.05, "Vzz_axis": "at 18° to its shortest bond (to O)", "contact_hyperfine_field_T": null}}}, "structure": {"cell": {"a": 3.132, "b": 9.772, "c": 7.289}, "sites": [["Ca", "4c", 0, 0.2499, 0.25], ["Ru", "4a", 0, 0, 0], ["O", "4c", 0, 0.929, 0.25], ["O", "8f", 0, 0.3728, 0.5514]], "relaxed_in": "r²SCAN", "starting_structure": "a calculated one from the Alexandria database"}, "ground_state": {"method": "r²SCAN", "program": "dft", "energy_above_hull_meV_per_atom": 0, "magnetic_order": "antiferromagnetic"}, "notes_on_the_results": {"notes": ["At Ru the calculation gives a contact hyperfine field of size 37.2 T.", "By Löwdin's projections, Ru's d orbitals hold 6.23 electrons, and dxy + dx²−y² − (dxz + dyz)/2 − dz² is +0.52, with z along the axis of Vzz. These counts move charge from anions to cations, so they compare only between sites with like neighbours, and to about 0.03 electron. A positive imbalance makes Vzz more positive, but uneven p orbitals, which aren't counted, often outweigh it.", "The remaining notes are on the crystal's structure and ground state.", "Without a U, the gap in r²SCAN of a compound with moments on an open d shell can be several times too narrow.", "The ground state leaves out spin–orbit coupling, which is strong on Ru, and can change or remove the moments, and with them the order and any gap."]}, "run_times": {"this_property": ["r²SCAN single point with electric field gradients (20 atoms, 180 k-points, spin-polarised): 19 s on 16 vCPUs (AMD EPYC).", "r²SCAN single point (20 atoms, 180 k-points, spin-polarised): 23 s on 16 vCPUs (AMD EPYC).", "Together these used 11 vCPU-minutes."]}}